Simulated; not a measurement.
{"formula": "NbFe2", "space_group": "P6_3/mmc", "property": "relaxed structure and ground state", "method": {"name": "PBEsol", "program": "dft", "in_general": "The crystal is relaxed with density functional theory in a plane-wave PAW code, using PBEsol, a GGA functional, with spin. DFT starts from a learned potential's guess (PET-MAD or PET-OMat) where that lies near the starting structure, and from the starting structure too where the guess goes far. A few collinear magnetic orders are tried wherever a moment survives, and the relaxation keeps the starting symmetry unless such an order lowers it. All this is at 0 K, for perfectly ordered crystals, without zero-point energy, spin–orbit coupling, a Hubbard U or long-range dispersion forces."}, "values": {"volume_Å3_per_atom": 12.37, "density_g_per_cm3": 9.16, "formation_energy_eV_per_atom": -0.182, "band_gap_eV": 0.0, "magnetic_order": "ferrimagnetic", "net_spin_moment_μB_per_formula_unit": 0.41, "largest_atomic_spin_moment_μB": 0.89}, "structure": {"cell": {"a": 4.705, "c": 7.74}, "sites": [["Nb", "4f", "1/3", "2/3", 0.066], ["Fe", "2a", 0, 0, 0], ["Fe", "6h", 0.8293, 0.6586, 0.25]], "relaxed_in": "PBEsol", "starting_structure": "a calculated one from the Materials Project", "before_relaxation": {"space_group": "P6_3/mmc", "cell": {"a": 4.777, "c": 8.078}, "sites": [["Nb", "4f", "1/3", "2/3", 0.0669], ["Fe", "2a", 0, 0, 0], ["Fe", "6h", 0.8297, 0.6594, 0.25]]}}, "notes_on_the_results": {"notes": ["Relaxed NbFe₂: space group P6_3/mmc, 12 atoms in the primitive cell, 12.37 Å³ per atom, 9.16 g/cm³", "Neighbours: Nb has 12 Fe (6 at 2.75, 3 at 2.76 and 3 at 2.78 Å) and 4 Nb (1 at 2.85 and 3 at 2.90 Å). Fe1 has 6 Fe at 2.38 Å and 6 Nb at 2.76 Å [icosahedron]. Fe2 has 6 Fe (2 at 2.30, 2 at 2.38 and 2 at 2.41 Å) and 6 Nb (4 at 2.75 and 2 at 2.78 Å) [icosahedron].", "Formation energy: −0.182 eV per atom, from bcc Nb (space group Im-3m) and hcp Fe (space group P6_3/mmc, antiferromagnetic in PBEsol, unlike the real metal; PBEsol puts this form 37 meV per atom lower than bcc Fe).", "Magnetism: ferrimagnetic, with a net moment of 0.41 μB per formula unit (μ₀M = 0.127 T). Spins are parallel out to 2.30 Å, and opposed in all of the Fe1–Fe2 pairs at 2.38 Å and in none of the Fe2–Fe2 pairs at 2.41 Å. The moments within atomic spheres, whose radii are about 0.4 of each atom's shortest bond and so grow with it, are Nb −0.10, Fe1 −0.89, Fe2 0.66 μB.", "This is the lowest state found from 30 collinear starts. On the structure relaxed from parallel spins, rougher runs with fewer k-points give the states these energies in meV per Fe, by the share of pairs that are opposed: this order (all of Fe1–Fe2 at 2.38 Å, none of Fe2–Fe2 at 2.41 Å, none at 4.08 Å and none at 4.11 Å), 0; none of Fe2–Fe2 at 2.41 Å, none at 4.08 Å and all at 4.11 Å (0.9 μB on only 3/4 of the Fe), +5.4; 2/3 of Fe2–Fe2 at 2.41 Å, 2/3 at 4.08 Å and 2/3 at 4.11 Å (0.7 μB on only 3/4 of the Fe), +7.2. Some spins of a parallel start turned over by themselves, so there is no relaxed parallel state to compare with. The list leaves out further states, from +13.4 up.", "Band gap (PBEsol): none, so it is a metal. The density of states at the Fermi level, averaged over about 0.1 eV, is 0.90 per eV per atom. Its spin polarisation is 8%, in favour of the majority spin."]}, "run_times": {"this_calculation": ["PBEsol single point, 10 runs (12 atoms, spin-polarised): from 28 s to 9.1 min (both of those: 320 k-points, light settings) on 4 vCPUs, summing to 23 min.", "PBEsol single point, 13 runs (spin-polarised): from 22 s (24 atoms, 160 k-points, light settings) to 7.8 min (12 atoms, 320 k-points, light settings) on 16 vCPUs, summing to 27 min.", "PBEsol single point (12 atoms, 320 k-points, spin-polarised, light settings): 3.4 min on 32 vCPUs (Intel Xeon).", "PBEsol relaxation, 5 runs (12 atoms, 320 k-points, spin-polarised): from 13 s to 41 s (both of those: 6 steps) on 16 vCPUs, summing to 1.8 min.", "PBEsol single point, 15 runs (12 atoms): from 5 s (320 k-points, light settings) to 1.9 min (847 k-points, spin-polarised) on 4 vCPUs, summing to 8.0 min.", "PBEsol single point (24 atoms, 120 k-points, spin-polarised, light settings): 19 s on 16 vCPUs (Intel Xeon).", "PBEsol single point, with its SCF unconverged (12 atoms, 320 k-points, spin-polarised, light settings): 16 min on 4 vCPUs (Intel Xeon).", "PBEsol single point, with its SCF unconverged (12 atoms, 320 k-points, spin-polarised, light settings): 2.8 min on 16 vCPUs (AMD EPYC).", "PBEsol relaxation, 2 runs (spin-polarised, 6 steps): 40 s (12 atoms, 320 k-points) and 3.8 min (24 atoms, 128 k-points) on 16 vCPUs.", "PBEsol single point with band energies (12 atoms, 847 k-points, bands at 138 k-points, spin-polarised): 17 s on 16 vCPUs (Intel Xeon).", "Together these used 15 vCPU-hours."]}}